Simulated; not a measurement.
{"step": "MoF5* + SiH3* → MoF4* + SiH3F*", "face": "tetragonal MoSi₂(110)", "about": "Part of a network of reactions for the thermal atomic layer deposition of MoSi2 on itself. The slab was cut from the crystal at rev-vdW-DF2's lattice (a = 3.215, c = 7.867 Å), and is 6.8 Å thick, with its lowest 50% of atoms held and Mo and Si outermost. In rev-vdW-DF2 its surface energy is 8% above that of the lowest face that was tried, (112), at chemical potentials midway between those of the film's equilibria with its two neighbouring solids. In rev-vdW-DF2's tests of this slab with Cl, CO and an adatom, a finer k-mesh than the energies' moved an energy of adsorption by up to 0.005 eV (0.2%), a wider cell (where the site was the same) by 0.007 eV (0.3%), and more held layers by 0.04 eV (2.1%), where the percentages are of those energies' mean size. The film is taken to be this form of the crystal, though it may grow in another, or be amorphous.", "method": "Plane-wave PAW DFT in our DFT code. rev-vdW-DF2 made the structures and vibrations, from starts that learned potentials proposed, and r²SCAN+rVV10, optB88-vdW and RPBE are single points on those structures. optB88-vdW is close kin to rev-vdW-DF2, so their agreement shows little, and RPBE has no dispersion, so it binds large fragments too weakly. A star marks what is adsorbed. Each fragment is alone in its cell on a clean face, where a film that grows is crowded and rough. Energies are electronic, with no zero-point energy unless they say so. The slab is Mo28Si56, with its lowest 42 atoms held, in a cell of 1.25 nm² by 25 Å, with a dipole correction. Its k-mesh is 2×2 shifted for structures and 3×3 for energies, which are extrapolated from a Gaussian smearing of 0.2 eV. Each energy had a search for lower electronic states. rev-vdW-DF2's also tested for a magnet, and the other methods have spin only where it found one. Wavenumbers are with the slab held still, so by the reduced mass the stretch of a bond to one of its atoms is too low, by up to about half where that atom is much the lighter. Reactants and products are each at their lowest found, and apart, from runs that aren't among those timed here. For a metal complex that any cycle doses, a whole silane, H2, O2, O3 and N2O, that is only among the forms in which it lands from the gas. Atoms count as bonded within 1.22 times the sum of their covalent radii plus 0.1 Å, and hollows of different stacking aren't told apart.", "search": "The learned potential PET-MAD began 18 scans and 40 guesses with the bonds half made, and refined the lowest, which it also tried at 24 other places. Another learned potential climbed from 32 copies of the lowest tops. DFT tried 4 of the lowest paths, and a lower one may exist. Moves between sites and conformers are taken to be faster than the step. One calculator jumped between all these structures, which is the likely cause of any warning on its trajectory's energy.", "known_errors": ["Against 15 barriers of small molecules on Ru, Rh, Ir and NiAl, derived from measurements (three are those of functionals that match molecular beams, one of them RPBE), the mean absolute error was 0.41 eV (46% of the mean size) in rev-vdW-DF2, 0.50 (55%) in r²SCAN+rVV10, 0.35 (39%) in optB88-vdW and 0.16 (18%) in RPBE. On average rev-vdW-DF2 put the 7 from the gas 0.56 eV (77%) too low, the 5 splittings on the surface 0.29 eV (31%) too low and the 3 recombinations 0.28 eV (22%) too high. In rev-vdW-DF2, 29 differences between them of over 0.2 eV (0.87 on average) were 58% off, and 86% had the right sign. So rev-vdW-DF2 missed our pass mark (0.2 eV and 25%, with differences under 50% off and 85% right in sign). RPBE met it. Trends between faces are barely tested. No measured case had a halogen, a precursor or a large ligand, or was on Mo or a silicide.", "In all 26 whole reactions that were checked against tabulated enthalpies (of metal halides, carbonyls and RuO₄), all four methods put the way from the gaseous precursor to the film too far uphill, by a mean 1.6 to 1.9 eV a molecule (47% to 57% of the mean size). Their spread doesn't show this error, and how it's shared among the steps is unknown.", "A random 162 steps were searched again on PET-MAD alone, about three times as hard and from another seed. In rev-vdW-DF2 its top was over 0.1 eV lower (about 14% of a typical barrier) in 24, and that much higher in 11. Only 10 of the lower ones were converged saddles that lead to the products, and those were at most 0.5 eV lower.", "As a test of the program alone, VASP made r²SCAN+rVV10 single points on the same structures for 1099 steps of smaller fragments without spin. Its barriers differed from our DFT code's by a mean 0.004 eV (0.6% of their mean size), and by at most 0.03."], "outcome": "The top is a saddle that was converged on DFT's forces, with a negative curvature along its mode. DFT relaxations from its two sides gave the structures before and after it. Those could stop at 0.05 eV/Å, so either may be a shelf and no true minimum.", "reaction_energy_eV": {"rev-vdW-DF2": -0.98, "r²SCAN+rVV10": -1.11, "optB88-vdW": -0.92, "RPBE": -0.97, "range": "0.19 eV, 19% of their mean size (0.19 eV without RPBE)", "signs": "agree"}, "in_rev-vdW-DF2": {"apart": {"MoF5*": "Mo to 2 Mo and 2 Si; F to 1 Mo (×2)", "SiH3*": "Si to 1 Mo and 1 Si; H to 1 Mo", "MoF4*": "Mo to 2 Mo and 2 Si; F to 1 Mo (×2)", "SiH3F*": "Si to 2 Mo and 2 Si; H to 1 Mo (×2)"}, "along_the_path": {"before": {"eV_against_the_top_on_the_structures_mesh": -0.07, "parting_Mo1–F6_Å": 1.92, "forming_F6–Si7_Å": 2.87, "bonded": "Mo to 2 Mo and 2 Si; F to 1 Mo (×2); Si to 1 Mo and 1 Si; H to 1 Mo"}, "top": {"eV_against_the_top_on_the_structures_mesh": 0.0, "parting_Mo1–F6_Å": 2.07, "forming_F6–Si7_Å": 2.14, "bonded": "Mo to 2 Mo and 2 Si; F to 1 Mo (×2); Si to 1 Mo and 1 Si; H to 1 Mo"}, "after": {"eV_against_the_top_on_the_structures_mesh": -1.24, "parting_Mo1–F6_Å": 4.0, "forming_F6–Si7_Å": 1.65, "bonded": "Mo to 2 Mo and 2 Si; F to 1 Mo (×2); Si to 1 Mo; H to 1 Mo"}}, "at_the_top": {"bonds_to_the_slab_Å": {"Mo1–Si(s)": [2.46, 2.69], "Mo1–Mo(s)": [3.06, 3.13], "F2–Mo(s)": [2.08], "F5–Mo(s)": [2.12], "Si7–Si(s)": [2.35], "Si7–Mo(s)": [2.88], "H9–Mo(s)": [1.86]}, "own_bonds_Å": {"Mo1–F2": 2.19, "Mo1–F3": 1.91, "Mo1–F4": 1.93, "Mo1–F5": 2.11, "Mo1–F6": 2.07, "F6–Si7": 2.14, "Si7–H8": 1.49, "Si7–H9": 1.71, "Si7–H10": 1.49}, "bader_charge_e": -1.39, "bader_charges_e": {"Mo1": 1.74, "F2": -0.66, "F3": -0.61, "F4": -0.62, "F5": -0.67, "F6": -0.72, "Si7": 1.95}, "work_function_eV": {"clean": 4.45, "with_it": 5.19}, "d_band_centre_of_the_bonded_atoms_when_clean_eV": -0.11, "largest_move_of_a_slab_atom_Å": 0.15, "wavenumbers_cm-1": "133i 64 73 80 100 109 134 146 210 233 258 272 284 310 338 365 388 412 418 458 499 542 572 714 807 868 1131 1480 2148 2181", "structure_Å": "Mo1 0.00 0.00 2.10; F2 1.02 1.94 2.05; F3 -1.17 1.37 2.72; F4 1.84 -0.32 2.60; F5 0.21 -2.10 2.07; F6 -1.76 -0.92 2.67; Si7 -3.25 -2.38 2.18; H8 -4.17 -1.64 3.09; H9 -4.42 -3.56 1.80; H10 -2.32 -3.34 2.83; Si(s) 1.61 -0.25 -0.04; Si(s) -1.09 0.29 -0.09; Mo(s) 0.73 2.21 0.01; Mo(s) -0.12 -2.20 -0.02; Si(s) -2.72 -1.68 0.00; Mo(s) -4.44 -3.75 -0.05"}}, "run_times": ["a search for a fragment's poses with the learned potential PET-MAD (90 atoms): 1,641 s on 16 vCPUs (Intel Xeon).", "a search for a step's saddles with the learned potential PET-MAD (94 atoms): 1,701 s on 16 vCPUs (Intel Xeon).", "rev-vdW-DF2 search for a saddle and its ends in our DFT code, with the learned potential PET-MAD choosing the steps, 2 runs (94 atoms): 657 to 2,056 s each on 16 vCPUs (AMD EPYC).", "rev-vdW-DF2 relaxation of a slab in our DFT code (84 atoms): 23 s on 16 vCPUs (AMD EPYC).", "rev-vdW-DF2 single point on a slab in our DFT code, with a search for lower electronic states, 3 runs (84 to 94 atoms): 23 to 384 s each on 16 vCPUs (AMD EPYC, Intel Xeon).", "r²SCAN+rVV10 single point on a slab in our DFT code, with a search for lower electronic states, 2 runs (84 to 94 atoms): 89 to 120 s each on 16 vCPUs (AMD EPYC).", "optB88-vdW single point on a slab in our DFT code, with a search for lower electronic states, 2 runs (84 to 94 atoms): 34 to 45 s each on 16 vCPUs (AMD EPYC).", "RPBE single point on a slab in our DFT code, with a search for lower electronic states, 2 runs (84 to 94 atoms): 34 to 37 s each on 16 vCPUs (AMD EPYC, Intel Xeon).", "searches for saddles and their ends with a learned potential, and not DFT (94 atoms): 18 s on one shared H100.", "rev-vdW-DF2 force constants of an adsorbate by finite differences in our DFT code, 2 runs (94 atoms): 818 to 1,703 s each on 16 vCPUs (Intel Xeon)."]}